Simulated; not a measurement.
{"formula": "La2Co2Sn", "space_group": "C2/c", "property": "relaxed structure and formation energy", "method": {"name": "r²SCAN", "program": "dft", "known_error": "On magnetic metals in our tests, it missed measured formation enthalpies by 0.08 eV per atom and volumes by 2% on average. Its competing phases and elements may have used any of our builds. Put on one zero, their energies agreed within 0.13 meV per atom in nine of ten, but about one magnetic run in fifty ended in another state."}, "notes": ["The values with spin–orbit coupling rest on a further run, with no atom moved and the spins started along c. All the others leave it out.", "The hull is built from a list of measured and predicted phases of these elements, in the same method. Most of those were relaxed by a learned potential and then loosely by DFT, which in a few left the potential's cell as it was.", "In our tests the cohesive energies of 22 transition metals missed by 0.4 eV per atom on average, and a compound carries its elements' errors in proportion.", "The states at the Fermi level are averaged over about 0.1 eV.", "The formation energy is relative to double hcp La, ferromagnetic fcc Co (lower in r²SCAN than its usual form) and grey Sn.", "Our list of phases has no other structure of this formula, so none was compared.", "r²SCAN puts the magnetic metals Cr, Fe and Co too low in energy beside many of their compounds, so one that has been made can seem unstable, most of all where that element is among its competing phases. In our tests, the formation energies of CoSb, Co₂P, Zr₂Co, HfCo₂, FeGe, FeSi and Cr₃Si lay about 0.1 to 0.2 eV per atom above measured ones, but those of Pt's alloys with Cr or Fe (CrPt₃, FePt, FePt₃ and Fe₃Pt) lay about as far below. r²SCAN puts grey tin, the reference for Sn, about 0.1 eV per atom too far below white tin, the metal (against the real difference in Mehl et al., arXiv:2010.07168). So a metal's formation energy can be about 0.1 eV too high for each Sn atom, as our fit to measured intermetallics also finds, with a wide scatter. That changes its energy above the hull only where elemental Sn is a competing phase.", "r²SCAN can give a metal moments that are too large, or that the real one lacks, and can choose the wrong order."], "structure": {"cell": {"a": 10.053, "b": 5.863, "c": 8.036, "beta": 103.56}, "sites": [["La", "8f", 0.1493, 0.1354, 0.15], ["Co", "8f", 0.1553, 0.3489, 0.4983], ["Sn", "4e", 0, 0.631, 0.25]], "relaxed_in": "r²SCAN", "before_relaxation": {"source": "a guess, made by putting other elements into a known structure and scaling its cell", "space_group": "C2/c", "cell": {"a": 9.996, "b": 5.522, "c": 8.044, "beta": 105.4}, "sites": [["La", "8f", 0.1469, 0.1611, 0.148], ["Co", "8f", 0.136, 0.3645, 0.5028], ["Sn", "4e", 0, 0.6565, 0.25]]}}, "values": {"formation_energy_eV_per_atom": -0.288, "energy_above_hull_meV_per_atom": 169, "cohesive_energy_eV_per_atom": 4.4, "band_gap_eV": 0.0, "states_at_fermi_level_per_eV_per_atom": 0.64, "unenhanced_sommerfeld_coefficient_mJ_per_K2_per_mol_of_atoms": 1.52, "density_g_per_cm3": 7.42, "volume_Å3_per_atom": 23.02, "magnetic_order": "antiferromagnetic", "kind_of_order_is_decided_in_this_method": true, "net_moment_μB_per_formula_unit": 0.0, "formation_energy_with_spin_orbit_eV_per_atom": -0.29, "band_gap_with_spin_orbit_eV": 0.0, "states_at_fermi_level_with_spin_orbit_per_eV_per_atom": 0.66, "dimensions_of_bonding": 3, "is_polar": false, "nearest_neighbours_Å": {"Co–Co": 2.22, "Co–Sn": 2.77, "La–Co": 3.03}, "neighbours": {"La": "6 Co at 3.03 to 3.27 Å, 4 Sn (1 at 3.43, 1 at 3.45 and 2 at 3.49 Å) and 5 La at 3.71 to 3.74 Å", "Co": "1 Co at 2.22 Å, 2 Sn at 2.77 and 2.83 Å and 6 La at 3.03 to 3.27 Å", "Sn": "4 Co (2 at 2.77 and 2 at 2.83 Å) and 8 La (2 at 3.43, 2 at 3.45 and 4 at 3.49 Å)"}, "lowest_mixture_of_other_formulas": [{"formula": "La5CoSn2", "space_group": "Pbam", "share_of_atoms": 0.457, "formation_energy_eV_per_atom": -0.593, "structure_is_by_analogy": true}, {"formula": "Co", "share_of_atoms": 0.343}, {"formula": "La4Sn3", "space_group": "I-43d", "share_of_atoms": 0.2, "formation_energy_eV_per_atom": -0.931, "structure_is_by_analogy": true}], "energy_above_that_mixture_meV_per_atom": 169}, "notes_on_the_results": {"notes": ["DFT reaches this structure both by itself and after a learned potential has taken the relaxation's first steps. No distortion of lower symmetry was looked for, except any that an order of spins or orbitals brings, so the crystal may be unstable against one."]}, "run_times": {"relaxation_and_ground_state": ["The learned potential PET-OMat, first guess at the structure, which DFT may not use (10 atoms): 10 s on 4 vCPUs (AMD EPYC).", "r²SCAN single point, 3 runs (10 atoms): from 14 s (144 k-points, light settings) to 18 s (48 k-points, spin-polarised) on 4 vCPUs (AMD EPYC), summing to 50 s.", "r²SCAN single point, 14 runs (spin-polarised): from 10 s to 2.1 min (both of those: 10 atoms, 144 k-points, light settings) on 16 vCPUs (AMD EPYC), summing to 6.8 min.", "r²SCAN relaxation, 3 runs (10 atoms, spin-polarised, 6 steps): from 19 s (75 k-points) to 62 s (192 k-points) on 16 vCPUs (AMD EPYC), summing to 1.8 min.", "r²SCAN single point (10 atoms, 144 k-points, spin-polarised, light settings): 61 s on 16 vCPUs (AMD EPYC).", "r²SCAN single point with band energies (10 atoms, 405 k-points, bands at 533 k-points, spin-polarised): 81 s on 16 vCPUs (AMD EPYC).", "r²SCAN single point with density of states (10 atoms, 90 k-points, 720-point k-mesh for the density of states, spin-polarised): 32 s on 16 vCPUs (AMD EPYC).", "r²SCAN+SOC single point with density of states (10 atoms, 90 k-points, 720-point k-mesh for the density of states): 97 s on 16 vCPUs (AMD EPYC).", "Together these used 3.6 vCPU-hours."]}}